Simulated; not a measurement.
{"formula": "Ca3InP3", "space_group": "Pnma", "property": "point defect", "of": {"defect": "La on Ca's site", "site": ["Ca", "4c", 0.0665, 0.25, 0.1016]}, "method": {"name": "r²SCAN supercell at one k-point, searched from several starting structures in PBEsol, corrected for its size, and set against HSE06's band edges", "program": "VASP 6.6.1, with our DFT code for the band edges and the permittivity, and pydefect 0.10.1 for the correction"}, "notes": ["Only the nearest neighbours are listed, so longer bonds may be left out.", "The remaining notes are on the crystal's structure and ground state.", "The gap in r²SCAN is typically 20 to 30% too narrow, by our tests."], "caution": "Some of these results are doubtful; see the notes after them.", "structure": {"cell": {"a": 12.064, "b": 4.145, "c": 13.512}, "sites": [["Ca", "4c", 0.0665, 0.25, 0.1016], ["Ca", "4c", 0.2698, 0.25, 0.2896], ["Ca", "4c", 0.3471, 0.25, 0.0053], ["In", "4c", 0.0508, 0.25, 0.7], ["P", "4c", 0.0511, 0.25, 0.367], ["P", "4c", 0.1028, 0.25, 0.8865], ["P", "4c", 0.2526, 0.25, 0.6287]], "relaxed_in": "r²SCAN", "starting_structure": "a calculated one from the Materials Project"}, "values": {"host_band_gap_eV": 1.68, "stable_charges": [1, 0], "transition_levels": [{"charges": "+1/0", "above_valence_band_eV": 1.66, "below_conduction_band_eV": 0.02, "kind": "shallow donor"}], "formation_energy_with_fermi_level_at_valence_band_top_eV": {"+1": -0.47, "0": 1.19, "-1": 2.92}, "formation_energy_with_fermi_level_in_mid_gap_eV": 0.37, "growth_for_these_energies": {"favours_the_defect": "most", "chemical_potentials_from_elements_at_0_K_eV": {"La": -2.59, "Ca": -1.63}, "in_equilibrium_with": ["solid CaIn₂P₂ from the Materials Project", "solid CaIn₂ from the Materials Project", "solid LaP from the Materials Project"]}}, "ground_state": {"method": "r²SCAN", "program": "our DFT code", "energy_above_hull_meV_per_atom": 0, "magnetic_order": "none"}, "notes_on_the_results": {"notes": ["Charges from +1 to −3 were calculated, in a supercell of 84 atoms whose images lie 12.1 Å apart. There, at one mean-value k-point, away from Γ, VASP relaxed 22 defect structures with PBEsol, and then, with r²SCAN, the best at each charge that the defect held. A relaxation stops, often at its first step in the second functional, once it is predicted to gain under 4 meV more in the first or 8 meV in the second, and that gain is counted. One that runs out of steps may have up to 50 meV left. The size correction (after Kumagai and Oba) uses a static permittivity of 16 to 22 by axis. Of three sites it is on the one that is lowest at a charge of +1, by 0.05 and 0.24 eV in PBEsol. Its other charges were started only there, and on another site its levels may differ.", "Aligned by the mean electrostatic potential, HSE06's valence-band top lies 0.25 eV below r²SCAN's, and its conduction-band bottom 0.11 eV above r²SCAN's, whose gap is 1.31 eV with the supercell's settings. Unless it is said below, a deep level stays put while those edges move, so its depth changes by that edge's shift.", "The level (+1/0) is shallow: no deeper state of its electron was found by a search that began in PBEsol, and a hydrogen-like model with a calculated band mass of 0.35 free-electron masses binds it by roughly 0.015 eV. No negative state was found to be stable in the gap (though the crossing (+1/−1) lies only 0.02 eV inside the conduction band).", "At a charge of +1, it has 6 P at 2.93 to 3.48 Å and 1 Ca at 3.58 Å, where Ca had 6 P at 2.91 to 3.59 Å and 1 Ca at 3.53 Å.", "At a charge of −1 it or the atoms near it can rearrange, but the best such structure that was found misses being stable by 0.05 eV where it comes nearest: it has 5 P at 2.72 to 3.07 Å and 1 Ca at 3.51 Å, where Ca had 5 P at 2.91 to 3.03 Å and 1 Ca at 3.53 Å.", "Where La has a partly filled d or f shell, its levels are less sure, since r²SCAN misplaces such a shell. At a charge of −1 the extra electrons spread widely from each of the search's usual starting structures that settled in PBEsol, whose conduction band lies too low. So four distorted starting structures were relaxed again at a k-point where that band lies 0.23 eV higher. The lowest structure that kept those electrons localised was relaxed in r²SCAN at the usual k-point, and kept them there too.", "With the Fermi level at the valence-band top, the formation energy is 5.05 eV at a charge of −2 and 6.87 eV at −3. By these runs those charges are never stable, and in a larger cell the defect may not keep them.", "With the Fermi level less than 0.47 eV above the valence-band top its energy is below zero, so it would form until it had pushed the Fermi level back."], "on_the_method": {"known_error": "Twenty donors' levels were 0.15 eV from measured ones on average, but the seven deeper than 0.1 eV were 0.4 off and the worst 1.4; formation energies were 0.5 eV off for Schottky and Frenkel pairs, nearly all in halides, and a like calculation of neutral oxygen vacancies was 0.8 eV off."}}, "run_times": {"this_property": ["Our DFT code, r²SCAN single point (28 atoms, 20 k-points): 23 s on 4 vCPUs (Intel Xeon 6975P-C).", "Our DFT code, HSE06 single point with band energies (28 atoms, 12 k-points, bands at 1 k-point): 2.0 min on 32 vCPUs (Intel Xeon).", "Our DFT code, r²SCAN single point with band energies (28 atoms, 32 k-points, bands at 4 k-points): 13 s on 16 vCPUs (Intel Xeon).", "Our DFT code, r²SCAN DFPT Γ-point phonons, permittivity and Born charges with their ground state (28 atoms, 40 k-points, 176-point k-mesh for the density and further k-points of its own for the field's response): 7.5 min on 16 vCPUs (AMD EPYC).", "pydefect, finite-size charge corrections, 28 runs: 2 to 4 s each on 4 vCPUs (AMD EPYC), summing to 71 s.", "Its runs, timed or not, include those on the perfect crystal, and any on an element, but not those behind its hull of competing phases."]}}